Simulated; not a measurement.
{"formula": "Pb2O(SeO4)", "space_group": "C2/m", "property": "Seebeck coefficient against doping and temperature", "of": {"carriers": "holes"}, "method": {"name": "Boltzmann equation at a constant relaxation time, on HSE06's bands with spin–orbit coupling, as our own script fitted them to its levels and r²SCAN's", "program": "The DFT code and BoltzTraP2 26.3.1", "known_error": "In our only tests with gaps over 1 eV in r²SCAN, on three oxides and TiCoSb, whose gaps reach 2.2 eV, it fell short of all 14 measured coefficients, typically by a third."}, "notes": ["BoltzTraP2 interpolated the bands from 284 k-points that symmetry leaves distinct, and misses further points near the edges by about 1 meV.", "Each mass is that of one parabolic band with as many holes and the same conductivity or Seebeck coefficient.", "The values without an axis are for grains of all orientations side by side. In so low a symmetry the axes are the conductivity's principal ones, which are found anew at each doping and temperature.", "While one sign of carrier conducts, the coefficient depends on how the relaxation time changes with energy, and not on its length. The second set of values has scattering in proportion to the density of states, which in doped crystals missed measurements by more, nearly always falling short, and sometimes had the wrong sign.", "The highest power factor is sought among the dopings of 10¹⁷ to 10²¹ per cm³ that give the coefficient the carriers' own sign, and leave the Fermi level within 0.5 eV of the gap.", "Doping only moves the Fermi level in the static crystal's bands, which is crude at 10²¹ per cm³. Phonon drag and polarons are left out, and whether the crystal can be so doped or so heated isn't calculated.", "The remaining notes are on the crystal's structure and ground state.", "The gap in r²SCAN is typically 20 to 30% too narrow, by our tests."], "structure": {"cell": {"a": 14.093, "b": 5.75, "c": 7.21, "beta": 114.62}, "sites": [["Pb", "4i", 0.0186, 0, 0.2633], ["Pb", "4i", 0.3579, 0, 0.8894], ["Se", "4i", 0.3325, 0, 0.3405], ["O", "4g", 0, 0.2465, 0], ["O", "4i", 0.2091, 0, 0.3058], ["O", "4i", 0.4092, 0, 0.5871], ["O", "8j", 0.1458, 0.2686, 0.7718]], "relaxed_in": "r²SCAN", "starting_structure": "a calculated one from the Open Quantum Materials Database"}, "values": {"net_doping_per_cm3": [1e+18, 1e+19, 1e+20, 1e+21], "seebeck_coefficient_microvolt_per_K": {"300 K": [625, 427, 231, 57], "600 K": [699, 501, 304, 125], "900 K": [750, 552, 354, 168]}, "seebeck_coefficient_with_scattering_by_density_of_states_microvolt_per_K": {"300 K": [590, 393, 204, 10], "600 K": [657, 459, 261, 68], "900 K": [703, 504, 307, 118]}, "seebeck_coefficient_by_axis_microvolt_per_K": {"best conducting": {"300 K": [626, 428, 230, 40], "600 K": [684, 486, 288, 99], "900 K": [730, 531, 334, 145]}, "second": {"300 K": [627, 429, 233, 76], "600 K": [718, 519, 323, 151], "900 K": [772, 574, 377, 190]}, "third": {"300 K": [615, 417, 226, 81], "600 K": [713, 515, 319, 142], "900 K": [762, 564, 366, 177]}}, "conductivity_over_relaxation_time_1e18_per_ohm_m_s": {"300 K": [0.017, 0.17, 1.6, 13], "600 K": [0.014, 0.14, 1.3, 11], "900 K": [0.011, 0.11, 1.1, 9.1]}, "conductivity_over_relaxation_time_by_axis_1e18_per_ohm_m_s": {"best conducting": {"300 K": [0.028, 0.28, 2.8, 22], "600 K": [0.022, 0.22, 2.1, 16], "900 K": [0.016, 0.16, 1.6, 12]}, "second": {"300 K": [0.017, 0.17, 1.6, 14], "600 K": [0.015, 0.14, 1.4, 13], "900 K": [0.013, 0.13, 1.3, 12]}, "third": {"300 K": [0.0049, 0.049, 0.47, 4.1], "600 K": [0.0041, 0.041, 0.4, 3.6], "900 K": [0.0035, 0.035, 0.34, 3.1]}}, "fermi_level_below_the_valence_band_top_eV": {"300 K": [-0.13, -0.07, 0.0, 0.12], "600 K": [-0.31, -0.19, -0.06, 0.09], "900 K": [-0.51, -0.34, -0.15, 0.05]}, "conductivity_mass_in_electron_masses": {"300 K": [1.7, 1.7, 1.7, 2.1], "600 K": [2.1, 2.1, 2.1, 2.6], "900 K": [2.6, 2.6, 2.7, 3.1]}, "seebeck_mass_in_electron_masses": {"300 K": [2.8, 2.8, 2.7, 1.9], "600 K": [2.5, 2.5, 2.4, 2.4], "900 K": [2.4, 2.4, 2.4, 2.4]}, "highest_power_factor_over_relaxation_time_1e10_W_per_m_K2_s": {"300 K": 9.8, "600 K": 18, "900 K": 26}, "doping_at_that_power_factor_per_cm3": {"300 K": 2e+20, "600 K": 5e+20, "900 K": 9e+20}, "seebeck_coefficient_at_that_power_factor_microvolt_per_K": {"300 K": 167, "600 K": 172, "900 K": 174}, "gap_of_these_bands_eV": 3.6}, "ground_state": {"method": "r²SCAN", "program": "dft", "energy_above_hull_meV_per_atom": 0, "magnetic_order": "none"}, "notes_on_the_results": {"notes": ["The bands are r²SCAN's, corrected by a fit to HSE06's own levels at 37 k-points. Near the edges the fit misses a point that is left out of it by about 3 meV, on average.", "The bands have a gap of 3.60 eV, against a gap of 2.89 eV in r²SCAN with spin–orbit coupling.", "Within 0.3 eV of their top, the valence bands have maxima at a point near k = (0, 0.58, 0) (2 valleys), at the zone-boundary point k = (0.5, 0.5, −0.5) (one valley, 0.17 eV lower) and at a point near k = (0.36, 0.44, −0.17) (one valley, 0.21 eV lower). Here k is in the reciprocal axes of the conventional cell. Valleys with a barrier of under 15 meV between them count as one."]}, "run_times": {"this_property": ["r²SCAN+SOC single point with band energies, 5 runs (16 atoms, 48 k-points): from 17 s (bands at 7 k-points) to 40 s (bands at 90 k-points) on 16 vCPUs (AMD EPYC), summing to 2.7 min.", "Gaussian-process model of a hybrid's correction to the bands, 3 runs: 1 s each on 4 vCPUs (Intel Xeon), summing to 3 s.", "HSE06+SOC single point with band energies, 2 runs (16 atoms, 16 k-points, light settings): 2.2 min (bands at 18 k-points) and 3.0 min (bands at 12 k-points) on 16 vCPUs.", "BoltzTraP2, band interpolation and Boltzmann transport (16 atoms, 7 bands, 284 irreducible k-points): 4 s on 4 vCPUs (Intel Xeon).", "BoltzTraP2, band interpolation and search for valleys (16 atoms, 7 bands, 284 irreducible k-points): 3 s on 4 vCPUs (Intel Xeon).", "Together these used 2.1 vCPU-hours."]}}